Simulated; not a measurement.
{"formula": "VMnRuRh", "space_group": "F-43m", "property": "plasma frequency and Fermi velocity", "method": {"name": "r²SCAN", "program": "The DFT code and BoltzTraP2 26.3.1", "known_error": "In our tests on 28 metals, its plasma frequencies missed the measured ones by 13% in the median and were mostly too high, most of all in the magnets Fe and FeSn, at 1.7 and 2.6 times the measured."}, "notes": ["BoltzTraP2 interpolated the bands from 328 irreducible k-points. The sums over the Fermi surface are at 300 K, without spin–orbit coupling. The plasma frequency is Drude's, unscreened. All electrons are taken to have one mean free path λ, which isn't calculated. Correlations that make electrons heavier are left out.", "These are the figures of the magnetic order that is given, and can change much with that order.", "The remaining notes are on the crystal's structure and ground state.", "r²SCAN can give a metal moments that are too large, or that the real one lacks, and can choose the wrong order."], "values": {"plasma_frequency_eV": 2.85, "rms_fermi_velocity_1e5_m_per_s": 4.38, "resistivity_times_mean_free_path_1e-16_ohm_m2": 29.9, "spin_polarisation_of_current_percent": -27}, "structure": {"cell": {"a": 6.017}, "sites": [["V", "4a", 0, 0, 0], ["Mn", "4b", 0.5, 0.5, 0.5], ["Ru", "4c", 0.25, 0.25, 0.25], ["Rh", "4d", 0.75, 0.75, 0.75]], "relaxed_in": "r²SCAN", "starting_structure": "a calculated one from the Alexandria database"}, "ground_state": {"method": "r²SCAN", "program": "dft", "energy_above_hull_meV_per_atom": 40, "magnetic_order": "ferromagnetic"}, "notes_on_the_results": {"notes": ["The mean plasma frequency is 1.72 eV for the majority spin and 2.27 eV for the minority spin, which add in squares. In these sums the two spins have 0.11 and 0.11 states per eV and atom, with root-mean-square velocities of 3.82 and 4.84 × 10⁵ m/s. With one relaxation time, the current's spin polarisation is 27%, in favour of the minority spin."]}, "run_times": {"this_property": ["r²SCAN single point with band energies, 5 runs (4 atoms, 16×16×16 k-mesh, spin-polarised): from 21 s (bands at 56 k-points) to 46 s (bands at 320 k-points) on 4 vCPUs (AMD EPYC), summing to 2.7 min.", "BoltzTraP2, band interpolation and Boltzmann transport, 3 runs (4 atoms, 8 bands): from 10 s (56 irreducible k-points) to 11 s (328 irreducible k-points) on 4 vCPUs (AMD EPYC), summing to 31 s.", "Together these used 13 vCPU-minutes."]}}